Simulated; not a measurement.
{"formula": "Y4Zr3O12", "space_group": "P-1", "property": "surface energy and band edges", "of": {"face": "(0 0 1)", "termination": "2 O, with Zr at 0.21 Å beneath it as cut"}, "method": {"name": "r²SCAN on a slab, with HSE06 for the band edges that are marked so", "program": "dft", "known_error": "In our tests on ten faces, ionisation energies were on average 0.4 eV off in HSE06 and 0.8 in r²SCAN, and up to 1.1 and 1.7 too low (MgO), and seven faces' affinities 0.3 and 0.4 eV off on average, and up to 0.9 and 1.2; the surface energy is untested."}, "notes": ["The band edges are the crystal's own, and leave out the face's states in the gap.", "The cut breaks 9.9 Y–O (2.35 to 2.37 Å) and 9.9 Zr–O (2.10 to 2.12 Å) bonds per nm², for the two new faces together.", "The slab is bare and stoichiometric. A learned potential (PET-OMat) chose its cut and starting positions, from which r²SCAN relaxed it, with its middle held. A reconstruction may have been missed.", "The remaining notes are on the crystal's structure and ground state.", "The gap in r²SCAN is typically 20 to 30% too narrow, by our tests."], "caution": "The crystal's structure or ground state is in some doubt; see the notes after the results.", "structure": {"cell": {"a": 6.362, "b": 6.443, "c": 12.768, "alpha": 99.29, "beta": 99.25, "gamma": 99.33}, "sites": [["Y", "2i", 0.1129, 0.134, 0.4015], ["Y", "2i", 0.1914, 0.3898, 0.6819], ["Y", "2i", 0.2034, 0.3897, 0.1813], ["Y", "2i", 0.3584, 0.6948, 0.9479], ["Zr", "2i", 0.1079, 0.1434, 0.9056], ["Zr", "2i", 0.3528, 0.6733, 0.4471], ["Zr", "2i", 0.4913, 0.9933, 0.7469], ["O", "2i", 0.0648, 0.8321, 0.9621], ["O", "2i", 0.0717, 0.4146, 0.8423], ["O", "2i", 0.0899, 0.8187, 0.4614], ["O", "2i", 0.0931, 0.4333, 0.3423], ["O", "2i", 0.1804, 0.0562, 0.7158], ["O", "2i", 0.1839, 0.0353, 0.2048], ["O", "2i", 0.3144, 0.4046, 0.029], ["O", "2i", 0.3275, 0.4231, 0.5336], ["O", "2i", 0.4224, 0.0758, 0.9056], ["O", "2i", 0.426, 0.6966, 0.2934], ["O", "2i", 0.4278, 0.6833, 0.7787], ["O", "2i", 0.4717, 0.1112, 0.4107]], "relaxed_in": "r²SCAN", "starting_structure": "a calculated one from the Materials Project", "slab": {"atoms": 76, "thickness_A": 24.7, "surface_cell": {"a": 6.36, "b": 6.44, "gamma": 99.3}}}, "values": {"surface_energy_J_per_m2": 1.38, "ionisation_energy_eV": 6.97, "electron_affinity_eV": 2.21, "ionisation_energy_hse06_eV": 7.71, "electron_affinity_hse06_eV": 1.84, "gap_at_face_eV": 4.2, "filled_surface_states_above_valence_top_eV": 0.56, "tensile_surface_stress_averaged_over_directions_N_per_m": -1.6, "outer_atoms_move_out_from_slab_middle_A": {"O": -0.04}}, "ground_state": {"method": "r²SCAN", "program": "dft", "energy_above_hull_meV_per_atom": 7, "magnetic_order": "none"}, "notes_on_the_results": {"notes": ["Relaxing forms new Zr–O bonds of 2.12 Å in place of severed ones.", "The remaining notes are on the crystal's structure and ground state.", "The crystal lies 7 meV per atom above another structure of this formula, one from the Materials Project in space group P-1 too but with its atoms arranged differently."]}, "run_times": {"this_property": ["The learned potential PET-OMat, first guess at the structure, which DFT may not use (38 atoms): 18 s on 4 vCPUs (AMD EPYC).", "The learned potential PET-OMat, screening and relaxations of candidate slabs, 4 runs: from 2.1 min (at most 128 atoms, 1 face) to 9.9 min (at most 128 atoms, 12 faces) on 16 vCPUs (AMD EPYC), summing to 20 min.", "r²SCAN relaxation in a fixed cell, 8 runs (cell with vacuum): from 25 s (38 atoms, 9 k-points, 7 steps) to 2.0 min (228 atoms, 2 k-points, 6 steps) on 16 vCPUs (AMD EPYC), summing to 7.5 min.", "r²SCAN single point, 14 runs: from 10 s (38 atoms, 48 k-points) to 3.5 min (228 atoms, 6 k-points, cell with vacuum) on 16 vCPUs (AMD EPYC), summing to 11 min.", "r²SCAN single point (38 atoms, 4 k-points, cell with vacuum): 18 s on 4 vCPUs (AMD EPYC).", "r²SCAN single point with band energies, 5 runs: from 10 s (38 atoms, 18 k-points, bands at 1 k-point) to 7.1 min (228 atoms, 6 k-points, bands at 14 k-points, cell with vacuum) on 16 vCPUs (AMD EPYC), summing to 12 min.", "r²SCAN single point with band energies (38 atoms, 12 k-points, bands at 1 k-point): 36 s on 4 vCPUs (AMD EPYC).", "HSE06 single point with band energies (38 atoms, 12 k-points, bands at 5 k-points): 37 s on 16 vCPUs (AMD EPYC).", "HSE06 single point, 4 runs (cell with vacuum): from 33 s (38 atoms, 4 k-points) to 5.5 min (152 atoms, 2 k-points) on 16 vCPUs (AMD EPYC), summing to 8.1 min.", "Together these used 16 vCPU-hours.", "These runs were for 4 cuts of its faces together."]}}